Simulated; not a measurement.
{"film": "amorphous Ga–Zn oxide (Ga:Zn = 1:5)", "defect": "one H in an oxygen vacancy", "method": "Plane-wave PAW DFT in VASP 6.6.1, with the potentials In_d, Ga_d_GW, Zn, O and H, at 450 eV, in a periodic amorphous cell of about 72 metal atoms, made self-consistent at the one k-point (¼, ¼, ¼). Each run begins with a rough one in PBEsol, which in a charged cell gives a BRMIX warning, as it starts from neutral atoms. Every run is a single point at a structure that r²SCAN relaxed in our DFT code, in a cell that a learned potential had quenched. A defect's structure is a minimum from a search about one site. It needn't be the lowest there, nor its charge the stable one. The cell has one defect for about 100 O, and a uniform background cancels any charge. Its O are matched to the perfect film's by the least movement, which also names any vacant site, and a distance from the defect is from the nearest of that site and its H. r²SCAN and LAK are meta-GGAs, and HSE06 is a screened hybrid. A quadrupole coupling, as NMR sees it, is C_Q = eQV_zz/h, where V_zz is the largest principal value in size of the electric field gradient at the nucleus, with the atoms at rest and no spin. η is that tensor's asymmetry, from 0 to 1, and near 1 the sign of C_Q means little. Q is 2.85783 for ²H, −25.58 for ¹⁷O, 772 for ¹¹⁵In, 107 for ⁷¹Ga and 122 for ⁶⁷Zn, in mb (Pyykkö, Mol. Phys. 116, 1328, 2018), the last good to 8%. The cores are frozen, so their polarisation is left out. The atoms described are any H, any hydroxyl's O, the nearest metal to any H on metal and, where electrons are trapped, the nearby metal or pair of metals whose spheres gain most s electrons in r²SCAN. Beside an H, those must also match the metals that hold the electrons in our DFT code. If that leaves no O or no metal, the most changed one is added, which is that within 4 Å whose 1s level the defect moves most, up or down. In, Ga and Zn count as bonded to O within 2.65, 2.35 and 2.5 Å, and to H within 2.45, 2.2 and 2.25, and H to O within 1.3.", "film's_making": "The film is modelled by 7 cubic, periodic and stoichiometric cells of 150 atoms, with no surface and no hydrogen of their own. A learned potential cooled each from a melt, at 30 K/ps from 1,900 to 700 K, at no pressure. Most compositions were cooled more slowly, but those like this one then tend to crystallise. 1 more of this film's cells was dropped for beginning to crystallise. r²SCAN relaxed the cells to zero pressure, though a cube keeps a shear stress of about 1 GPa, and aged them: it put a vacancy (neutral, and +2) or a proton at each O, or a hydride beside each metal atom, relaxed, undid that and relaxed again, and kept any form that was over 0.04 eV lower with no O–O or metal–metal bond. A wider search can still find lower ones. A sputtered or ALD film isn't made so, and its structure may differ.", "known_errors": "Against PySCF's r²SCAN with all electrons in 11 small molecules, the gradients at In, Ga and Zn were on average 10 to 12% too small with the usual potentials, and 2 to 4% with semicore ones, which free the next s and p shells. With either they were about 4% too small at O, and 3% too large at H. In four cells of amorphous InGaZnO₄, semicore potentials raised In's by 10%, Ga's by 9% and Zn's by 4%. No value here is corrected for that. In five defects' cells with the usual potentials, a cutoff of 600 eV or four k-points moved an element's in r²SCAN by under 1% on average. No larger cell was tried, and no second code has repeated a film.", "lab_check": "Against seven measured couplings of Zn, Ga and O in crystalline oxides and hydroxides, r²SCAN's median miss was 20%, which misses our bar of 15%, LAK's 20% and HSE06's 18%. r²SCAN's were 20 to 26% too small at three Ga, 43% at the one Zn, and up to 17% too large at three O. With semicore potentials, which we tried afterwards, its median miss was 18%. We found none at In or H, or in a film.", "series": "Quadrupole couplings: single H atoms in oxygen vacancies in amorphous Ga–Zn oxide (Ga:Zn = 1:5)", "cell": {"name": "cell 4, site 130", "atoms_with_no_defect": "Ga12 Zn60 O78", "side_Å": 12.46, "film's_density_g/cm³": 5.27}, "charge": "−1", "hydrogen_is": "H on metal", "metals_about_the_vacant_site_in_the_perfect_film": "GaZn3", "atoms_within_4_Å_of_the_defect_or_described_below,_by_their_numbers_in_this_cell,_xyz_in_Å": "the vacant site: -0.40 -2.42 0.48; H 149: 0.00 0.00 0.00; Ga 6: -1.34 -3.58 1.05; Zn 18: -0.27 -2.65 -1.11; Zn 70: -1.05 -0.91 0.93; Ga 8: 1.44 -0.33 -1.01; O 81: 0.16 -4.18 2.03; Zn 52: 1.85 -3.33 0.90; O 100: 0.13 -1.17 -2.26; O 109: 2.50 0.43 0.34; O 106: 1.88 -2.23 -0.67; O 134: -2.96 -0.47 0.46; O 82: -0.90 -0.59 2.87; O 131: -0.63 -4.31 -1.94; Zn 16: 2.06 2.21 0.87; O 114: -2.65 -3.45 2.44; O 73: -0.99 3.01 0.73; O 118: 2.14 0.72 -2.42; O 119: -2.28 -5.15 0.55; O 74: 2.34 -2.81 2.67; Zn 41: 0.01 1.06 3.45; O 87: 1.81 -5.25 0.07; Ga 0: -3.44 0.41 -1.09; O 115: -2.49 0.89 -2.55; O 128: 1.34 2.22 2.71; Ga 9: -0.14 3.68 -0.75; O 126: -0.06 2.91 -2.41; Zn 17: -3.99 -2.28 1.68; Ga 11: 1.14 -3.92 3.65; Zn 56: 0.66 -5.66 -1.54", "about_this_form": ["Its H is bonded as at charge +1, and metals nearby trap the two further electrons. Except in Ga-rich films with no In, such forms nearly always lie over their site's form at +1 in HSE06, even with the Fermi level at the conduction edge."], "nuclei": [{"nucleus": "²H of atom 149", "is": "an H on metal", "neighbours_(and_how_many_O_each_metal_has)": "Zn at 1.67 Å (2 O), Ga at 1.79 Å (4 O); nearest O at 2.55 and 2.56 Å", "C_Q_MHz": {"r²SCAN": 0.069, "LAK": 0.071, "HSE06": 0.072}, "η": {"r²SCAN": 0.24, "LAK": 0.24, "HSE06": 0.24}}, {"nucleus": "¹⁷O of atom 109", "is": "the most changed O within 4 Å", "neighbours_(and_how_many_O_each_metal_has)": "Ga at 1.87 Å (4 O), Zn at 1.91 Å (4 O), Zn at 2.02 Å (5 O)", "from_the_defect_Å": 2.56, "in_the_perfect_film": "Ga at 1.82 Å (4 O), Zn at 1.96 Å (4 O), Zn at 1.97 Å (4 O)", "moved_from_there_Å": 1.68, "in_the_perfect_film_in_r²SCAN": {"C_Q_MHz": 5.66, "η": 0.11}, "C_Q_MHz": {"r²SCAN": 5.48, "LAK": 5.13, "HSE06": 5.62}, "η": {"r²SCAN": 0.55, "LAK": 0.53, "HSE06": 0.57}}, {"nucleus": "⁶⁷Zn of atom 70", "is": "the nearest metal to an H on metal", "neighbours": "O at 1.97 and 2.02 Å; H at 1.67 Å; nearest metal Ga at 2.70 Å", "from_the_defect_Å": 1.67, "in_the_perfect_film": "O at 1.96, 1.97, 2.00 and 2.06 Å; nearest metal Zn at 3.11 Å", "moved_from_there_Å": 0.54, "in_the_perfect_film_in_r²SCAN": {"C_Q_MHz": 12.5, "η": 0.77}, "C_Q_MHz": {"r²SCAN": 13.2, "LAK": 12.9, "HSE06": 13.2}, "η": {"r²SCAN": 0.68, "LAK": 0.69, "HSE06": 0.73}}, {"nucleus": "⁷¹Ga of atom 6", "is": "a metal with a share of the trapped electrons", "neighbours": "O at 1.89, 1.90 and 1.91 Å; nearest metal Zn at 2.59 Å", "from_the_defect_Å": 1.6, "in_the_perfect_film": "O at 1.83, 1.84, 1.85 and 1.86 Å; nearest metal Zn at 2.84 Å", "moved_from_there_Å": 0.37, "s_electrons_gained_in_r²SCAN": 0.09, "in_the_perfect_film_in_r²SCAN": {"C_Q_MHz": -16.8, "η": 0.68}, "C_Q_MHz": {"r²SCAN": -19.4, "LAK": -20.5, "HSE06": -20.7}, "η": {"r²SCAN": 0.55, "LAK": 0.52, "HSE06": 0.55}}], "other_atoms_within_4_Å": {"columns": "the atom (and its neighbours), its distance from the defect in Å, C_Q in MHz in the perfect film in r²SCAN, the same here in r²SCAN, LAK and HSE06, and η here in r²SCAN", "rows": ["Zn 18 (3 O, was 4 O) 1.61 47.1 30.6 31.4 32.0 0.62", "Ga 8 (4 O and 1 H, was 4 O) 1.79 18.2 21.6 21.6 22.8 0.62", "O 81 (Ga2Zn2, was Ga2Zn) 2.41 -4.66 -3.40 -3.25 -3.57 0.70", "Zn 52 (4 O) 2.47 -20.6 32.8 33.5 33.2 0.64", "O 100 (Ga2Zn) 2.55 4.83 5.36 4.96 5.56 0.62", "O 106 (GaZn3) 2.57 4.00 4.51 4.23 4.68 0.32", "O 134 (GaZn3, was GaZn2) 3.03 4.09 3.11 2.84 3.27 0.80", "O 82 (Zn4) 3.05 -1.54 -1.38 -1.17 -1.49 0.88", "O 131 (Zn3) 3.07 3.21 4.27 4.01 4.37 0.21", "Zn 16 (4 O) 3.14 22.4 15.3 15.5 15.5 0.74", "O 114 (GaZn3) 3.15 3.90 3.63 3.49 3.74 0.83", "O 73 (GaZn2) 3.26 4.79 4.65 4.28 4.79 0.57", "O 118 (Ga2Zn) 3.31 5.30 5.16 4.83 5.33 0.48", "O 119 (Ga2Zn) 3.32 5.03 4.92 4.52 5.16 0.48", "O 74 (GaZn2) 3.53 4.31 3.69 3.40 3.83 0.38", "Zn 41 (4 O) 3.61 -21.9 -22.1 -22.3 -23.2 0.88", "O 87 (Zn4) 3.61 -1.56 2.30 2.21 2.35 0.55", "Ga 0 (4 O) 3.63 -19.6 -18.1 -18.0 -19.0 0.65", "O 115 (GaZn2) 3.68 5.15 5.25 4.97 5.36 0.65", "O 128 (Zn4) 3.75 2.34 2.78 2.61 2.85 0.28", "Ga 9 (4 O) 3.76 -13.4 -11.8 -11.8 -12.4 0.76", "O 126 (GaZn2) 3.78 5.32 5.30 4.85 5.51 0.79", "Zn 17 (4 O, was 3 O) 3.78 57.6 41.4 42.2 42.0 0.21", "Ga 11 (5 O, was 4 O) 3.83 9.6 -6.5 -6.5 -6.7 0.97", "Zn 56 (4 O) 3.96 -13.4 -13.2 -13.4 -14.0 0.41"]}, "run_times": ["r²SCAN ground state, with core levels and field gradients, in VASP, 2 runs (150 atoms): 277 to 489 s each on 16 vCPUs (AMD EPYC).", "LAK ground state, with core levels and field gradients, in VASP (150 atoms): 477 s on 16 vCPUs (AMD EPYC).", "HSE06 ground state, with core levels and field gradients, in VASP (150 atoms): 2,395 s on 16 vCPUs (AMD EPYC)."]}